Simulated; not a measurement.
{"formula": "TbNi4Cd", "space_group": "F-43m", "property": "magnetic moments under pressure", "method": {"name": "r²SCAN, from cells of slightly less and more volume with the shape and atoms relaxed, at 0 K", "program": "our DFT code", "known_error": "In our tests of r²SCAN on three strongly magnetic metals, the net moment's fall with pressure was within 12% of the measured one in two of them, but three times too small in YFe₂, and in 29 crystals whose d ln m/d ln V was 1 or more, another meta-GGA found no magnetic order in half, and typically differed by a factor of two in the rest; none of those tests used our PAW files with 4f in the core."}, "notes": ["The remaining notes are on the crystal's structure and ground state.", "Tb is calculated as trivalent, with its 4f electrons held in the core, so their moment and levels are left out. Its PAW file is pslibrary's, regenerated with an added f projector that was set by agreement with VASP."], "caution": "The crystal's structure or ground state is in some doubt; see the notes after the results.", "structure": {"cell": {"a": 6.967}, "sites": [["Tb", "4a", 0, 0, 0], ["Ni", "16e", 0.6239, 0.6239, 0.6239], ["Cd", "4c", 0.25, 0.25, 0.25]], "relaxed_in": "r²SCAN", "starting_structure": "a calculated one from the Materials Project"}, "values": {"log_moment_slope_with_log_volume": 4.4, "hydrostatic_bulk_modulus_GPa": 145}, "ground_state": {"method": "r²SCAN", "program": "our DFT code", "energy_above_hull_meV_per_atom": 0, "magnetic_order_without_4f_moments": "ferromagnetic", "kind_of_order_is_decided_in_this_method": false}, "notes_on_the_results": {"notes": ["With 2% less and more volume (steps of 0.02 in ln V), and the shape and atoms relaxed, in the same magnetic order, the pressure changes by +3.02 and −2.76 GPa, which is a bulk modulus of 145 GPa.", "The integral of the spin density's size, which is 0.18 μB per atom, changes by −10.23% when squeezed and by +7.36% when stretched, so d ln m/d ln V is 4.40. The net moment changes by −0.057 and +0.038 μB per formula unit.", "The remaining notes are on the crystal's structure and ground state.", "The magnetic order is undecided, since the lowest states are too close to rank with confidence. DFT often gives a metal weak moments, outside its 4f shells, that the real one lacks, so this one's may not be real."]}, "run_times": {"this_property": ["Our DFT code, r²SCAN relaxation in a fixed cell, 3 runs (6 atoms, 1,024 k-points, spin-polarised): from 10 s (1 step) to 22 s (3 steps) on 16 vCPUs, summing to 47 s."]}}